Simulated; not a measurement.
{"film": "amorphous In–Hf oxide (In:Hf = 5:1)", "defect": "one H in an oxygen vacancy", "series": "Single H atoms in oxygen vacancies in amorphous In–Hf oxide (In:Hf = 5:1), from site to site", "method": "Plane-wave PAW DFT in our DFT code, at the one k-point (¼, ¼, ¼) and at the film's own fixed lattice. r²SCAN found the structures, with the middle of a smooth cutoff at 330 eV in the searches and then at 540 eV. HSE06, DD-PBE0 and HISS are single points at those structures, at 510 eV. DD-PBE0 has 1/ε∞ = 0.243 of exact exchange, by the film's calculated ε∞, and HISS is a double range-separated hybrid. An even number of electrons was relaxed without spin, and then tested for a lower magnetic state in r²SCAN, but in the hybrids only at saddles with a narrow gap. \"HSE06, relaxed\" is no single point, but has each structure converged again in HSE06. At each charge DFT relaxed starting structures about the site, and for a full shell that stayed there a learned potential proposed more. The lowest form at the site was taken, which needn't be the lowest in the cell. Where hops were searched, it then settled, step by step, into any lower minimum that it reaches with its electrons kept, either over less than 0.2 eV or, if that minimum is no hop away, by a way no higher than its lowest hop. Values are for the settled form unless they say otherwise. Only forms with the H on metal were searched, and a hydroxyl beside trapped electrons may lie lower, as one did by 1.1 eV in r²SCAN in a cell of amorphous SnO₂. Further electrons count as the defect's if a metal within 4.2 Å of the H has a good share of them, so their trap may be a new bond beside it. Some starts at −1 moved metals, an O or the H by 1 to 3 Å to make room for one, and how fast such a form arises is unknown. The learned potential followed up only the first round of those starts, and only where that gave a new or lower form. A formation energy has the Fermi level at the conduction edge, counts O from ½O₂ and H from ½H₂ at rest, and has Kumagai and Oba's correction for a charge's images. A level (q/q′) is the Fermi level at which those charges tie. Levels are counted from the same method's conduction edge in the perfect cell, with its atoms at rest, so a negative one is in the gap and a positive one in the band. That edge is at Γ, from a 2×2×2 mesh. Electrons that spread over more than a quarter of the atoms are the band's, and give no value. Atoms' shares and charges, lengths and harmonic wavenumbers are r²SCAN's. A free energy adds the ideal gas and three modes for each atom that comes or goes, and no other change in the film's vibrations or edges. To see whether the glass itself had relaxed, each full shell's form was undone, with any missing O put back in the best of up to 25 holes. A form one hop away wasn't, and may include such a gain. It's the end of one of the lowest few hops, and others may end lower. A metal counts as bonded to O and to H within 2.65 and 2.45 Å for In and 2.75 and 2.45 Å for Hf. A bond to O is broken or made if it passes that by 0.15 Å on both sides. Coordinates are in Å from the O, the vacant site, the H or the middle of two H.", "film's_making": "The film is modelled by 6 cubic and periodic cells of 155 atoms, with no surface and no hydrogen of their own. They're fully oxidised (In at +3, Hf at +4), so no cation dopes them, and they have no carriers. A learned potential cooled each from a melt, at 30 K/ps from 1,900 to 700 K, at no pressure. Its cations began mixed at random, and cells so small can't show whether they would separate. 5 more of this film's cells were dropped for beginning to crystallise. r²SCAN relaxed the cells to zero pressure, though a cube keeps a shear stress, mostly of 1 to 2 GPa, and aged them: it put a vacancy (neutral, and +2) or a proton at each O, or a hydride beside each metal atom, relaxed, undid that and relaxed again, and kept forms that were over 0.04 eV lower with no O–O or metal–metal bond. A wider search can still find lower ones. A sputtered or ALD film isn't made so, and its structure may differ.", "known_errors": "A random sample of defects was repeated, across some tens of amorphous oxides of In or Sn with various other cations. At the same structures, 34 r²SCAN levels differed in VASP by 0.03 eV, and 70 formation energies by 0.05 (root mean squares; 2 and 4% of the gap). From each method's conduction edge, 136 levels lay on average 0.53 eV higher in r²SCAN than in the RPA with G₀W₀'s edge, and 0.38 higher in HSE06 (20 and 14% of G₀W₀'s gap). DD-PBE0's and HISS's differed from the RPA's by 2 and 4% of it (root mean squares), though their gaps are 19 and 23% wider. None of those was a one-electron level, or that of a hydroxyl's own search. The following tests are of the same methods in amorphous In–Ga–Zn oxides, and not in this film. At 34 sites r²SCAN's search was repeated with twice the effort and another seed. Of their 60 forms, 49 kept their energy within 0.05 eV. Seven came out lower, by up to 0.4 eV (about 30% of r²SCAN's gap), and four higher, by up to 0.75. Forms in five compositions were relaxed again in cells eight times as large, in r²SCAN at the lower cutoff and with no new search. Some bare vacancies then gave their electrons to the band, and fell by 0.4 to 1.5 eV (30% of r²SCAN's gap or more), so the small cell can hold forms that a film wouldn't. They were all three neutral ones whose filled level lay within 0.3 eV of the conduction edge, three of 13 from there to 0.7, and seven of nine at +1 within 0.6, but none of 13 deeper forms. With electrons kept at the defect, 39 levels moved by 0.05 eV (root mean square; 4% of that gap), and 81 formation energies by 0.06, but 20 others, in which more than five atoms move over 0.5 Å, by 0.18 (15%). Those tests were made before starts that rearrange the film were added at −1. With about twice the starts, that form's energy then stayed within 0.05 eV at 11 of 16 sites, fell at two, by up to 0.7 eV (about half of r²SCAN's gap), and rose at three, by up to 0.5. In cells eight times as large, 20 forms with two electrons trapped beside one H were relaxed again too. Five of the nine whose filled level lay over r²SCAN's conduction edge or within 0.3 eV of it gave them to the band, but none of 11 deeper ones. With their electrons kept, their levels moved by 0.05 eV (root mean square; 3% of r²SCAN's gap).", "lab_check": "Nothing that this method gives for defects in this film has been checked against measurements. Against six measured amorphous oxides with Sn or Mg, HSE06's gaps were on average 31% too narrow, and HISS's and DD-PBE0's 12 and 15% off (root mean squares). What follows is of the same method in oxides of In, Ga and Zn alone. We found no measured thermodynamic level or formation energy of this defect in an amorphous film, so those and their trends with composition are unchecked. In crystalline ZnO, r²SCAN makes H on an O site a shallow donor, as is observed. Five of hydrogen's harmonic wavenumbers in crystalline ZnO and In₂O₃ were 5.3% from measured ones in r²SCAN (root mean square, with the stretches' anharmonicity taken out), which just misses our bar of 5%. This defect's two were 8% low and 5% high. HSE06's gap of amorphous InGaZnO₄ is 21% under measured ones, and DD-PBE0's and HISS's are 8 to 9% over.", "cell": {"atoms": "In50 Hf10 O95", "side_Å": 12.62, "film's_density_g/cm³": 7.47}, "site": "cell 3, site 75 (In4), an O that was chosen at random, apart from its cell's others", "that_O_in_the_perfect_film": {"its_metals_(and_how_many_O_each_has)": "In at 2.10 Å (5 O), In at 2.15 Å (6 O), In at 2.15 Å (6 O), In at 2.19 Å (6 O)", "Bader_charge_e": -1.28, "electron's_potential_energy_over_the_mean_at_O_eV": -0.31, "atoms_within_3.5_Å_xyz": "O 0.00 0.00 0.00; In -1.95 0.38 -0.69; In 1.24 0.75 -1.59; In 0.95 0.15 1.93; In 0.06 -2.16 -0.37; O 2.11 -1.16 -1.08; O -1.70 -1.51 -1.72; O -0.95 1.28 -2.38; O 1.01 -2.21 1.61; O -2.07 2.00 0.60; O -0.03 2.24 2.10; O -0.84 -0.36 2.95; O 2.74 0.94 1.28; O -1.59 -2.71 0.79; O 1.31 2.90 -0.95"}, "cell's_gap_eV": {"r²SCAN": 1.57, "HSE06": 2.5, "DD-PBE0": 3.13, "HISS": 3.4, "HSE06, relaxed": 2.55}, "calculated_static_permittivity_in_the_correction": 18.2, "charges": [{"charge": "+1", "starting_structures": "28", "hydrogen_is": "H on metal", "hydrogen": [{"nearest_O_Å": 2.582, "its_metals": "In at 1.94 Å (5 O), In at 2.01 Å (5 O)", "Bader_charge_e": -0.48}], "has_settled_at_another_O_site": {"its_metals_(and_how_many_O_each_has)": "In at 2.16 Å (6 O), In at 2.18 Å (6 O), In at 2.19 Å (6 O), In at 2.39 Å (6 O)", "Bader_charge_e": -1.27, "electron's_potential_energy_over_the_mean_at_O_eV": 0.29}, "from_the_chosen_site_Å": 2.74, "film's_change": {"furthest_move": "O by 2.25 Å", "move_over_0.5_Å": "3 O", "bonds_broken": "2 In–O", "bonds_made": "4 In–O"}, "atoms_within_3.5_Å_xyz": "H 0.00 0.00 0.00; In 0.43 1.30 -1.37; In -1.14 -1.63 0.26; O 0.82 -2.45 0.00; O -1.61 1.14 -1.70; O -1.64 1.30 1.55; O 0.67 -0.56 -2.51; O 1.53 0.73 2.10; In 2.17 -1.33 -1.12; O -0.49 -1.60 2.27; O 2.65 0.86 -1.01; In 0.29 2.38 1.81; In 1.56 -1.58 2.03; O 0.31 3.04 -0.23; In -2.95 1.30 -0.17; O -1.97 -2.09 -1.67; O -3.16 -0.90 0.54", "H's_wavenumbers_cm⁻¹": [1330, 851, 699], "formation_energy_eV": {"r²SCAN": 3.16, "HSE06": 3.1, "DD-PBE0": 3.39, "HISS": 3.73, "HSE06, relaxed": 3.09}, "of_which_the_images'_correction_in_r²SCAN_eV": 0.05, "a_lower_form_one_hop_away": {"hop": "from H on metal to a hydroxyl", "barrier_in_r²SCAN_eV": 1.69, "formation_energy_eV": {"r²SCAN": 3.12, "HSE06": 3.01, "DD-PBE0": 3.33, "HISS": 4.03, "HSE06, relaxed": 3.04}}, "formation_energy_at_the_chosen_site,_before_it_settles_eV": {"r²SCAN": 3.4, "HSE06": 3.39, "DD-PBE0": 3.68, "HISS": 4.1, "HSE06, relaxed": 3.42}, "to_add_for_a_free_energy_eV": {"for its H, against 0.05 bar of H₂": {"100 °C": 0.29}, "note": "Those two gases can't be in equilibrium together. In H₂, water sets a far lower potential for O, which wasn't calculated."}}, {"charge": "0", "starting_structures": "8, of which 4 gave electrons to the conduction band", "hydrogen_is": "H on metal", "hydrogen": [{"nearest_O_Å": 2.678, "its_metals": "In at 1.88 Å (4 O), In at 2.03 Å (5 O), In at 2.41 Å (4 O)", "Bader_charge_e": -0.48}], "trapped_electrons": {"of_the_highest_filled_level": "In with 4 O has 35% (and gains 0.57 e)"}, "from_the_chosen_site_Å": 0.2, "film's_change": {"furthest_move": "O by 2.48 Å", "move_over_0.5_Å": "4 O and 2 In", "bonds_broken": "4 In–O", "bonds_made": "5 In–O"}, "trapped_electrons'_Kohn–Sham_level_eV": {"r²SCAN": -0.18, "HSE06": -0.65, "DD-PBE0": -1.27, "HISS": -1.19, "HSE06, relaxed": -0.72}, "formation_energy_eV": {"r²SCAN": 5.66, "HSE06": 5.49, "DD-PBE0": 5.5, "HISS": 5.88, "HSE06, relaxed": 5.48}}, {"charge": "−1", "starting_structures": "96, of which 73 gave electrons to the conduction band and 8 trapped their charge elsewhere in the film", "hydrogen_is": "H on metal", "hydrogen": [{"nearest_O_Å": 2.5, "its_metals": "In at 1.91 Å (5 O), In at 1.96 Å (5 O)", "Bader_charge_e": -0.48}], "trapped_electrons": {"of_the_highest_filled_level": "In with 4 O has 29% (and gains 0.91 e), In with 5 O has 8% (and gains 0.19 e)", "closest_of_those_metals": "In–In at 3.02 Å, against 3.41 in the perfect film"}, "from_the_chosen_site_Å": 0.26, "film's_change": {"furthest_move": "O by 1.54 Å", "move_over_0.5_Å": "6 O and 1 In", "bonds_broken": "4 In–O", "bonds_made": "3 In–O and 1 Hf–O"}, "atoms_within_3.5_Å_xyz": "H 0.00 0.00 0.00; In -1.88 -0.09 -0.35; In 1.18 0.48 -1.49; O 1.76 -1.54 -0.89; O -0.97 1.03 -2.18; In 0.05 -2.60 -0.19; In 1.38 0.40 2.26; O -2.00 1.75 0.69; O -1.62 -2.01 0.97; O -1.62 -1.82 -1.62; O 1.29 2.66 -0.87; O 0.03 2.25 2.18; O -0.59 -0.36 3.08; In -0.21 3.39 0.45", "H's_wavenumbers_cm⁻¹": [1283, 980, 697], "trapped_electrons'_Kohn–Sham_level_eV": {"r²SCAN": -0.06, "HSE06": -0.55, "DD-PBE0": -1.17, "HISS": -1.01, "HSE06, relaxed": -0.7}, "formation_energy_eV": {"r²SCAN": 5.47, "HSE06": 5.03, "DD-PBE0": 4.75, "HISS": 5.07, "HSE06, relaxed": 4.99}, "of_which_the_images'_correction_in_r²SCAN_eV": 0.05, "to_add_for_a_free_energy_eV": {"note": "Those two gases can't be in equilibrium together. In H₂, water sets a far lower potential for O, which wasn't calculated."}}], "level_(+1/−1)_from_the_conduction_edge_eV": {"r²SCAN": 1.15, "HSE06": 0.97, "DD-PBE0": 0.68, "HISS": 0.67, "HSE06, relaxed": 0.95}, "that_level_with_the_lower_forms_one_hop_away_eV": {"r²SCAN": 1.17, "HSE06": 1.01, "DD-PBE0": 0.71, "HISS": 0.52, "HSE06, relaxed": 0.97}, "stable_charge_at_the_conduction_edge,_before_any_hop": {"r²SCAN": "+1", "HSE06": "+1", "DD-PBE0": "+1", "HISS": "+1", "HSE06, relaxed": "+1"}, "those_methods_agree_on_it": true, "formation_energy_of_this_site's_vacancy_with_no_H,_before_any_settling_elsewhere,_by_charge_eV": {"0": {"r²SCAN": 3.91, "HSE06": 3.74, "DD-PBE0": 3.76, "HISS": 4.43, "HSE06, relaxed": 3.73}}, "energy_of_filling_it_from_H₂,_for_each_H,_with_electrons_at_the_conduction_edge_eV": {"from charge 0 to +1": {"r²SCAN": -0.51, "HSE06": -0.35, "DD-PBE0": -0.08, "HISS": -0.33, "HSE06, relaxed": -0.32}}, "repeats": [{"method": "Exact exchange with RPA correlation in our DFT code, on r²SCAN's orbitals, with a screening cutoff of 200 eV and at the same k-point and structures. The program warns of so coarse a mesh, but in one InGaZnO₄ cell a 2×2×2 one moved a level and two barriers by under 0.01 eV (about 1% of a barrier). The gap and the edge are G₀W₀'s, on r²SCAN, with a 2×2×2 mesh and a screening cutoff of 100 eV, and the images' correction is r²SCAN's.", "cell's_gap_eV": 2.76, "level_(+1/−1)_from_the_conduction_edge_eV": 0.65}], "notes": ["At charge +1, it settled outside the places or the bonding that were searched, and the values are for where it went.", "At charge 0, in r²SCAN, the highest filled level lies over the conduction edge or within 0.6 eV of it, so in a larger cell the band may take its electrons.", "At charge −1, in r²SCAN, the highest filled level lies over the conduction edge or within 0.3 eV of it, so in a larger cell the band may take its electrons.", "At charge −1, a start whose charge was trapped further off, and so doesn't count as this defect's, lay 0.6 eV lower in the search.", "At charge −1, the film doesn't go back once the defect is undone, but in r²SCAN stays 0.40 eV over where it began."], "note_on_the_runs": "A run of rough relaxations has up to four, with the time of all and the steps of the longest.", "run_times": ["rough r²SCAN relaxations of a search, in our DFT code, 59 runs (155 atoms): 65 to 2,333 s each on 4 vCPUs (AMD EPYC, AMD EPYC 9755, Intel Xeon).", "relaxations with a learned potential, and not DFT (155 atoms): 5 s on one shared H100.", "r²SCAN relaxation and single point, in our DFT code, 6 runs (155 atoms): 247 to 501 s each on 8 vCPUs (AMD EPYC, AMD EPYC 9755).", "single points in HSE06, DD-PBE0, HISS, with the search for lower states, in our DFT code, 5 runs (155 atoms): 42 to 104 s each on one H100.", "HSE06 relaxation and single point, in our DFT code, 5 runs (155 atoms): 23 to 46 s each on one H100.", "r²SCAN force constants by finite differences, in our DFT code, 3 runs (155 atoms): 169 to 295 s each on 8 vCPUs (AMD EPYC, Intel Xeon).", "the molecule O₂ in each method, in our DFT code (2 atoms): 53 s on one H200.", "the molecule H₂ in each method, in our DFT code (2 atoms): 69 s on one H200.", "single point with r²SCAN, then GW, in our DFT code (155 atoms): 39 s on one H100.", "single point with r²SCAN, then the RPA, in our DFT code, 2 runs (155 atoms): 87 to 95 s each on one H100.", "single points in r²SCAN, HSE06, DD-PBE0, HISS, with the search for lower states, in our DFT code (155 atoms): 122 s on one H100.", "single points in HSE06, with the search for lower states, in our DFT code (155 atoms): 38 s on one H100."]}